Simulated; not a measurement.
{"material": "amorphous B₅₄Mg₄₆ oxynitride with 21% N", "family": "silicate glasses and oxynitrides", "design": {"base": "B", "second": "Mg", "second_percent": 46, "third": null, "third_percent": 0, "fourth": null, "fourth_percent": 0, "nitrogen": 21}, "nominal_atomic_percent": {"B": 25.12, "Mg": 21.4, "N": 11.23, "O": 42.24}, "method": "One cell of this glass, which learned potentials quenched from the melt and DFT then relaxed. One cell's values scatter about the glass's. Springs kept the hot anions from pairing. So fast a quench leaves more disorder than a real glass has, and the composition may really crystallise or unmix. VASP then calculated the cells in r²SCAN+rVV10 at one k-point, without spin. A cell counts as relaxed if no force is over 0.15 eV/Å. A learned potential proposes how the ions follow a strain or a field, and directions in which it slides are pinned. That can leave one cell's modulus a fifth too high. The moduli are Voigt's averages, an upper bound. Neighbours are counted within 1.32 times the cation's usual distance to its three nearest anions, and their means are over the cations. The mean bond length averages each kind of bond's median. The formation energy is from the elements' crystals and molecules, whose runs had their own cutoff and k-meshes, with no correction. The electrons' responses are plain r²SCAN's. The spectrum is of independent electrons on a finer mesh, with the empty bands raised by HSE06's shift. Tauc's line is fitted where α is 30,000 to 200,000 per cm, and no gap is given where it ends well below the cells' lowest transitions. The index is at 633 nm, from ε∞ in a finite field, with that spectrum's dispersion.", "check_against_measurements": {"summary": "Against measurements on dense films and bulk glasses of oxides and oxynitrides, this method's mean error, and its root-mean-square error in a change, were: density 1% low and 5% (45 cases); Young's modulus 18% low and 21% (29 cases); index 1% high and 3% (34 cases); dielectric constant κ 3% low and 37% (76 cases); Tauc gap 13% low and 23% (31 cases, and 1 with no value). Over amorphous materials of all sorts, they were 1% high and 2% for 50 bond lengths, and 1% high and 13% for 53 coordination numbers. No formation energy or thermal conductivity was compared.", "properties": {"density": {"bar": "met", "least_change_taken_as_resolved": "12%"}, "Young's modulus": {"bar": "missed, with an error in a change of 21% (23% among films), against a bar of 11% and 64% for predicting no change", "least_change_taken_as_resolved": "26%"}, "refractive index": {"bar": "missed, with an error in a change of 4.1% among films, against a bar of 3.5% and 19% for predicting no change", "least_change_taken_as_resolved": "7%"}, "dielectric constant κ": {"bar": "missed, with an error in a change of 37% (45% among films), against a bar of 15% and 90% for predicting no change", "least_change_taken_as_resolved": "57%"}, "Tauc gap": {"bar": "missed, with an error in a change of 23%, against a bar of 9% and 39% for predicting no change", "least_change_taken_as_resolved": "26%"}, "mean bond length": {"bar": "missed, with an error in a change of 2.7% among films, against a bar of 2% and 22% for predicting no change", "least_change_taken_as_resolved": "4%"}, "mean coordination number": {"bar": "missed, with an error in a change of 13% (15% among films), against a bar of 10% and 69% for predicting no change", "least_change_taken_as_resolved": "17%"}}}, "atoms_in_the_cell": {"B": 25, "Mg": 21, "N": 11, "O": 42}, "density_g_per_cm3": 2.644, "youngs_modulus_gpa": 94.651, "mean_coordination": 3.957, "mean_bond_length_angstrom": 1.796, "formation_energy_ev_per_atom": -2.367, "static_dielectric_constant": 7.752, "refractive_index": 1.688, "tauc_gap_ev": 5.185, "bulk_modulus_gpa": 82.278, "shear_modulus_gpa": 36.174, "electronic_dielectric_constant": 2.797, "hse06_gap_between_levels_at_gamma_ev": 4.962, "failures": [], "structure_from_the_learned_potential": {"cubic_cell_side_angstrom": 10.062, "positions_angstrom": {"B": [[8.231, 3.947, 5.13], [7.851, 2.668, 9.4], [4.648, 5.65, 8.376], [6.872, 8.67, 4.156], [0.234, 8.924, 1.128], [6.545, 4.986, 6.738], [6.336, 1.043, 3.766], [2.492, 0.714, 3.682], [6.206, 5.606, 2.123], [0.818, 3.7, 8.995], [6.138, 0.954, 1.478], [3.934, 5.04, 3.15], [8.989, 7.929, 3.073], [1.661, 0.417, 9.749], [4.033, 7.138, 2.032], [8.035, 9.781, 6.594], [3.074, 5.053, 5.405], [8.188, 7.692, 8.939], [5.708, 3.36, 8.432], [3.735, 7.927, 7.923], [2.262, 3.03, 2.729], [1.544, 6.997, 5.907], [0.427, 3.881, 1.404], [2.246, 2.052, 5.307], [0.318, 1.435, 1.675]], "Mg": [[5.92, 6.313, 4.414], [3.171, 2.851, 7.553], [1.229, 5.937, 2.925], [3.325, 3.922, 0.321], [8.781, 6.864, 5.475], [0.487, 7.474, 8.683], [7.092, 1.898, 6.37], [4.837, 0.501, 9.106], [2.301, 9.737, 7.137], [0.694, 4.51, 6.246], [6.32, 8.057, 0.604], [9.976, 1.7, 7.606], [2.757, 8.357, 0.435], [6.295, 8.069, 6.988], [7.829, 3.109, 2.425], [8.492, 5.306, 0.392], [9.699, 1.417, 4.377], [4.759, 2.91, 3.937], [4.545, 10.035, 5.468], [1.936, 8.518, 3.814], [8.473, 0.224, 0.274]], "N": [[7.736, 7.632, 3.722], [1.18, 2.669, 1.812], [5.633, 4.675, 7.837], [6.344, 0.162, 0.457], [0.686, 0.252, 0.853], [4.819, 6.03, 2.483], [2.952, 4.282, 2.389], [4.199, 4.857, 4.566], [2.765, 2.178, 3.819], [6.018, 1.768, 2.558], [3.066, 1.34, 6.215]], "O": [[2.996, 0.249, 9.973], [9.832, 4.719, 2.231], [0.959, 2.519, 5.543], [1.174, 0.296, 3.682], [4.501, 8.033, 1.135], [9.113, 1.515, 2.149], [2.071, 8.231, 5.776], [8.856, 6.483, 8.975], [3.958, 5.457, 9.476], [0.591, 6.603, 6.766], [4.524, 6.842, 7.618], [8.861, 0.818, 6.238], [2.054, 3.19, 9.106], [0.892, 7.867, 0.621], [6.915, 2.667, 8.322], [7.649, 3.491, 0.393], [8.842, 1.781, 9.248], [1.998, 5.962, 4.949], [7.143, 9.999, 3.789], [6.655, 4.637, 2.973], [8.97, 8.815, 9.102], [7.125, 3.902, 6.054], [2.756, 4.476, 6.568], [6.786, 6.199, 6.213], [0.108, 7.455, 3.634], [5.761, 1.522, 4.926], [2.515, 7.918, 8.511], [0.08, 3.671, 7.875], [2.72, 7.269, 2.453], [4.278, 9.154, 7.532], [3.467, 9.85, 3.747], [6.828, 7.758, 8.846], [9.12, 8.746, 1.908], [8.287, 2.809, 4.4], [6.933, 6.25, 1.191], [4.655, 2.635, 8.923], [9.128, 4.93, 5.191], [5.736, 8.387, 4.918], [1.168, 0.493, 8.481], [8.339, 8.496, 6.399], [6.762, 0.059, 7.03], [0.273, 4.286, 0.079]]}}, "structure_relaxed_by_dft": {"cubic_cell_side_angstrom": 10.03, "positions_angstrom": {"B": [[8.207, 3.932, 5.103], [7.833, 2.655, 9.367], [4.642, 5.638, 8.349], [6.845, 8.636, 4.147], [0.216, 8.868, 1.1], [6.534, 4.971, 6.725], [6.318, 1.04, 3.761], [2.505, 0.722, 3.66], [6.185, 5.581, 2.118], [0.814, 3.696, 8.98], [6.121, 0.94, 1.472], [3.91, 5.048, 3.145], [8.945, 7.893, 3.057], [1.651, 0.418, 9.713], [4.031, 7.13, 2.008], [8.023, 9.746, 6.594], [3.079, 5.039, 5.407], [8.147, 7.655, 8.9], [5.698, 3.356, 8.427], [3.716, 7.897, 7.882], [2.25, 3.024, 2.727], [1.538, 6.982, 5.882], [0.416, 3.867, 1.415], [2.249, 2.061, 5.291], [0.314, 1.405, 1.685]], "Mg": [[5.897, 6.302, 4.401], [3.154, 2.847, 7.559], [1.217, 5.929, 2.905], [3.357, 3.91, 0.327], [8.759, 6.837, 5.465], [0.477, 7.437, 8.64], [7.076, 1.887, 6.35], [4.837, 0.495, 9.072], [2.296, 9.709, 7.118], [0.698, 4.507, 6.22], [6.325, 8.035, 0.618], [9.961, 1.703, 7.574], [2.741, 8.334, 0.439], [6.265, 8.04, 6.964], [7.799, 3.089, 2.406], [8.467, 5.29, 0.387], [9.668, 1.413, 4.356], [4.775, 2.918, 3.915], [4.529, 10.002, 5.456], [1.919, 8.502, 3.784], [8.456, 0.236, 0.282]], "N": [[7.7, 7.595, 3.715], [1.154, 2.65, 1.837], [5.625, 4.663, 7.822], [6.346, 0.156, 0.447], [0.683, 0.229, 0.848], [4.807, 6.022, 2.471], [2.922, 4.295, 2.376], [4.186, 4.849, 4.553], [2.791, 2.178, 3.8], [5.997, 1.757, 2.549], [3.049, 1.346, 6.212]], "O": [[2.994, 0.256, 9.932], [9.786, 4.713, 2.238], [0.959, 2.54, 5.498], [1.172, 0.317, 3.654], [4.497, 8.024, 1.107], [9.056, 1.487, 2.12], [2.061, 8.222, 5.751], [8.817, 6.445, 8.917], [3.96, 5.457, 9.46], [0.578, 6.589, 6.739], [4.502, 6.813, 7.562], [8.843, 0.82, 6.22], [2.05, 3.179, 9.111], [0.88, 7.806, 0.601], [6.893, 2.648, 8.291], [7.612, 3.482, 0.391], [8.834, 1.779, 9.214], [1.992, 5.947, 4.933], [7.129, 9.966, 3.787], [6.616, 4.595, 2.972], [8.927, 8.779, 9.089], [7.104, 3.881, 6.034], [2.751, 4.47, 6.574], [6.775, 6.184, 6.196], [0.107, 7.441, 3.626], [5.739, 1.521, 4.921], [2.499, 7.889, 8.478], [0.09, 3.669, 7.847], [2.709, 7.261, 2.427], [4.267, 9.128, 7.501], [3.466, 9.807, 3.732], [6.783, 7.719, 8.815], [9.063, 8.686, 1.879], [8.264, 2.792, 4.371], [6.927, 6.226, 1.193], [4.642, 2.64, 8.94], [9.105, 4.915, 5.171], [5.709, 8.359, 4.919], [1.149, 0.476, 8.446], [8.329, 8.461, 6.399], [6.744, 0.057, 7.026], [0.262, 4.284, 0.091]]}}, "run_times": ["melt and quench on the learned potential PET-MAD-S 1.6 (with VASP's single points, to correct its pressure), 6 runs (99 to 103 atoms): 5,793 to 6,206 s each on 4 vCPUs (AMD EPYC).", "r²SCAN+rVV10 relaxation in VASP, 6 runs (99 to 103 atoms): 186 to 431 s each on 16 vCPUs (AMD EPYC).", "r²SCAN response to a field in VASP, 4 runs (99 to 103 atoms): 377 to 859 s each on 16 vCPUs (AMD EPYC, Intel Xeon).", "r²SCAN+rVV10 force constants in VASP, 4 runs (99 to 103 atoms): 336 to 541 s each on 16 vCPUs (AMD EPYC).", "r²SCAN+rVV10 elastic constants in VASP, 6 runs (99 to 103 atoms): 519 to 1,370 s each on 16 vCPUs (AMD EPYC, Intel Xeon).", "HSE06 levels in VASP, 4 runs (99 to 103 atoms): 72 to 138 s each on 16 vCPUs (AMD EPYC, Intel Xeon).", "r²SCAN optical spectrum in VASP, 4 runs (99 to 103 atoms): 350 to 516 s each on 16 vCPUs (AMD EPYC)."]}